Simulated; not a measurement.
{"film": "amorphous Ga–Zn oxide (Ga:Zn = 2:1)", "defect": "one H in an oxygen vacancy", "method": "Plane-wave PAW DFT in VASP 6.6.1, with the potentials In_d, Ga_d_GW, Zn, O and H, at 450 eV, in a periodic amorphous cell of about 72 metal atoms, made self-consistent at the one k-point (¼, ¼, ¼). Each run begins with a rough one in PBEsol, which in a charged cell gives a BRMIX warning, as it starts from neutral atoms. Every run is a single point at a structure that r²SCAN relaxed in our DFT code, in a cell that a learned potential had quenched. A defect's structure is a minimum from a search about one site. It needn't be the lowest there, nor its charge the stable one. The cell has one defect for about 100 O, and a uniform background cancels any charge. Its O are matched to the perfect film's by the least movement, which also names any vacant site, and a distance from the defect is from the nearest of that site and its H. r²SCAN and LAK are meta-GGAs, and HSE06 is a screened hybrid. A shift is a core electron's binding energy, as XPS sees it, less its element's mean in the perfect cell. An initial-state shift has no hole, and is that of the depth of r²SCAN's 1s level, for the metals too. A shift with the hole comes from the cost in total energy of taking an electron from one atom's O 1s, In 3d, Ga 2p or Zn 2p shell and out of the cell, while the valence electrons relax, without spin, and the atoms and the other core electrons are held. That cost less the 1s level's depth is set against its mean over eight O, or two atoms of that metal, drawn at random from the perfect cell, and the difference is added to the initial-state shift. A defect's cell is aligned with the perfect one on the levels of the half of the atoms that lie furthest from the defect. The atoms described are any hydroxyl's O, the nearest metal to any H on metal and, where electrons are trapped, the nearby metal or pair of metals whose spheres gain most s electrons in r²SCAN. Beside an H, those must also match the metals that hold the electrons in our DFT code. If that leaves no O or no metal, the most changed one is added, which is that within 4 Å whose 1s level the defect moves most, up or down. In, Ga and Zn count as bonded to O within 2.65, 2.35 and 2.5 Å, and to H within 2.45, 2.2 and 2.25, and H to O within 1.3.", "film's_making": "The film is modelled by 8 cubic, periodic and stoichiometric cells of 168 atoms, with no surface and no hydrogen of their own. A learned potential cooled each from a melt, at 10 K/ps from 1,900 to 700 K, at no pressure. r²SCAN relaxed the cells to zero pressure, though a cube keeps a shear stress of about 1 GPa, and aged them: it put a vacancy (neutral, and +2) or a proton at each O, or a hydride beside each metal atom, relaxed, undid that and relaxed again, and kept any form that was over 0.04 eV lower with no O–O or metal–metal bond. A wider search can still find lower ones. A sputtered or ALD film isn't made so, and its structure may differ.", "known_errors": "An initial-state shift can have the wrong sign beside a defect: in our first 450 or so defects, r²SCAN's hole added 0.4 to 1.0 eV at a hydroxyl, and took 0.3 to 1.0 eV from a metal with trapped electrons, 0.2 ± 0.1 from a hydride's metal and 0.1 ± 0.2 from an O beside a vacancy. Beside a charged defect that was alone, with no free carriers, the shifts would be roughly 0.2 eV higher for each positive charge and lower for each negative one, which can be 100% of them, and that isn't added. The few drawn atoms leave the zero of the shifts with a hole unsure by about 0.04 eV, or 8% of a shift of 0.5 eV. In five defects' cells, a cutoff of 600 eV or four k-points moved r²SCAN's shifts by at most 0.01 eV, or 2% of their mean size. Between gases, such shifts were within about 5% of those of PySCF with all electrons, though each metal had only two or three gases. No larger cell was tried, and no second code has repeated a film.", "lab_check": "Against hydroxyls' measured O 1s shifts in eight crystalline hydroxides and oxyhydroxides, r²SCAN's were 14% (0.16 eV) off on average, mostly too small, which passes our bar of 25%. LAK's and HSE06's were 12% off. In amorphous InGaZnO₄, ZnGa₂O₄ and ZnAl₂O₄, seven separations of O 1s from a metal's line, less the same in that metal's own oxide, were 92% (0.23 eV) off in r²SCAN, which misses that bar, though the sources themselves scatter by 0.1 to 0.3 eV. The shifts of metal–metal bonds in GaSe and InSe had the right sign and were 33% too small, but are too few for a test. No shift at a vacancy or a hydride was checked.", "series": "XPS shifts: single H atoms in oxygen vacancies in amorphous Ga–Zn oxide (Ga:Zn = 2:1)", "cell": {"name": "cell 4, site 104", "atoms_with_no_defect": "Ga48 Zn24 O96", "side_Å": 12.8, "film's_density_g/cm³": 5.08}, "charge": "−1", "hydrogen_is": "H on metal", "metals_about_the_vacant_site_in_the_perfect_film": "Ga2Zn", "atoms_within_4_Å_of_the_defect_or_described_below,_by_their_numbers_in_this_cell,_xyz_in_Å": "the vacant site: -0.15 -0.38 0.14; H 167: 0.00 0.00 0.00; Ga 34: -1.32 1.00 -0.46; Ga 47: 1.24 -0.78 -0.92; O 106: 1.26 -2.56 -0.65; O 102: -1.77 0.20 -2.07; O 117: -0.27 0.32 2.78; O 116: 1.17 0.02 -2.55; O 99: -1.06 2.36 1.22; O 81: 2.86 0.01 -0.56; O 153: -2.91 0.61 0.48; O 84: -0.73 2.59 -1.26; Ga 18: -0.49 -3.28 -0.79; Ga 10: -1.40 -2.87 1.53; O 87: 2.36 -0.80 2.06; O 158: 1.91 2.01 1.71; Ga 32: 2.99 0.63 1.16; Ga 13: 0.31 2.01 2.60; Ga 43: -0.42 0.48 -3.28; Zn 61: 0.89 -1.12 3.23; O 139: -2.56 -1.59 2.30; O 136: 0.03 -2.84 2.80; Ga 17: -3.66 -1.04 0.93; Zn 70: -2.71 -1.52 -2.28; O 98: -1.06 -2.75 -2.55; Zn 68: 2.94 1.18 -2.11; Ga 16: -2.81 1.90 1.82; O 163: -3.59 -2.01 -0.60; Zn 65: -1.85 -0.27 3.71", "about_this_form": ["Its H is bonded as at charge +1, and metals nearby trap the two further electrons. Except in Ga-rich films with no In, such forms nearly always lie over their site's form at +1 in HSE06, even with the Fermi level at the conduction edge."], "atoms": [{"line": "O 1s of atom 98", "is": "the most changed O within 4 Å", "neighbours_(and_how_many_O_each_metal_has)": "Ga at 1.85 Å (4 O), Ga at 1.93 Å (3 O), Zn at 2.08 Å (4 O)", "from_the_defect_Å": 3.7, "in_the_perfect_film": "Ga at 1.78 Å (4 O), Ga at 1.81 Å (4 O)", "moved_from_there_Å": 0.83, "initial-state_shift_in_r²SCAN_eV": 0.18, "of_which_the_change_from_the_perfect_film_eV": 0.83, "shift_with_the_hole_eV": {"r²SCAN": 0.02, "LAK": 0.05, "HSE06": 0.02}}, {"line": "Ga 2p of atom 34", "is": "the nearest metal to an H on metal", "neighbours": "O at 1.86, 1.87, 1.89 and 2.18 Å; H at 1.72 Å; nearest metal Ga at 2.87 Å", "from_the_defect_Å": 1.72, "in_the_perfect_film": "O at 1.84, 1.88, 1.89, 1.91 and 2.25 Å; nearest metal Ga at 2.84 Å", "moved_from_there_Å": 0.1, "initial-state_shift_in_r²SCAN_eV": 0.67, "of_which_the_change_from_the_perfect_film_eV": 0.62, "shift_with_the_hole_eV": {"r²SCAN": 0.48, "LAK": 0.53, "HSE06": 0.51}}, {"line": "Ga 2p of atom 10", "is": "a metal with a share of the trapped electrons", "neighbours": "O at 1.89, 1.91 and 1.97 Å; nearest metal Ga at 2.53 Å", "from_the_defect_Å": 3.12, "in_the_perfect_film": "O at 1.79, 1.85, 1.86 and 1.89 Å; nearest metal Zn at 2.76 Å", "moved_from_there_Å": 1.24, "s_electrons_gained_in_r²SCAN": 0.09, "initial-state_shift_in_r²SCAN_eV": 0.07, "of_which_the_change_from_the_perfect_film_eV": 0.14, "shift_with_the_hole_eV": {"r²SCAN": -0.35, "LAK": -0.37, "HSE06": -0.4}}, {"line": "Ga 2p of atom 18", "is": "a metal with a share of the trapped electrons", "neighbours": "O at 1.85, 1.90 and 1.93 Å; nearest metal Ga at 2.53 Å", "from_the_defect_Å": 3.07, "in_the_perfect_film": "O at 1.81, 1.82, 1.85 and 1.96 Å; nearest metal Zn at 3.05 Å", "moved_from_there_Å": 1.65, "s_electrons_gained_in_r²SCAN": 0.08, "initial-state_shift_in_r²SCAN_eV": -0.03, "of_which_the_change_from_the_perfect_film_eV": 0.19, "shift_with_the_hole_eV": {"r²SCAN": -0.42, "LAK": -0.45, "HSE06": -0.47}}], "other_atoms_within_4_Å": {"columns": "the atom (and its neighbours), its distance from the defect in Å, its initial-state shift in r²SCAN, and the change in that from the perfect film, in eV", "rows": ["Ga 47 (3 O and 1 H, was 4 O) 1.73 0.28 0.64", "O 106 (Ga2Zn) 2.71 0.06 0.09", "O 102 (Ga2Zn) 2.73 -0.16 0.01", "O 117 (GaZn2) 2.73 -0.76 0.03", "O 116 (Ga2Zn) 2.81 -0.40 -0.08", "O 99 (Ga4) 2.86 0.50 0.28", "O 81 (Ga2Zn) 2.91 -0.11 0.27", "O 153 (Ga3) 2.95 0.48 0.07", "O 84 (Ga3) 2.97 0.10 0.12", "O 87 (GaZn2) 3.19 -0.70 0.27", "O 158 (Ga2Zn) 3.26 -0.12 0.09", "Ga 32 (4 O) 3.26 -0.23 0.17", "Ga 13 (4 O) 3.30 -0.19 0.12", "Ga 43 (4 O) 3.34 -0.10 0.01", "Zn 61 (4 O) 3.34 -0.43 0.43", "O 139 (Ga2Zn, was Ga2) 3.46 0.03 0.34", "O 136 (Ga2Zn) 3.63 -0.01 -0.19", "Ga 17 (4 O) 3.66 0.14 0.20", "Zn 70 (4 O, was 3 O) 3.70 -0.21 -0.55", "Zn 68 (5 O, was 4 O) 3.81 -0.09 -0.06", "Ga 16 (4 O) 3.85 0.34 0.15", "O 163 (GaZn2) 3.88 -0.35 -0.11", "Zn 65 (4 O) 3.96 -0.05 0.06"]}, "initial-state_shifts_in_r²SCAN_of_the_cell's_95_O": {"mean_change_from_the_perfect_film_of_the_14_within_4_Å_eV": 0.14, "greatest_eV": {"here": 0.79, "at_the_same_sites_in_the_perfect_film": 1.01}, "number_over_+0.8_eV": {"here": 0, "at_the_same_sites_in_the_perfect_film": 1}}, "rough_addition_to_the_shifts_beside_the_defect_if_it_were_alone,_with_no_background_or_free_carriers,_as_a_point_charge_in_the_film's_calculated_static_permittivity_eV": -0.26, "mean_seconds_for_one_hole_on_16_vCPUs,_with_the_last_two_starting_from_r²SCAN's_orbitals": {"the start in PBEsol": 282, "r²SCAN": 284, "LAK": 311, "HSE06": 2774}, "run_times": ["r²SCAN ground state, with core levels and field gradients, in VASP, 2 runs (168 atoms): 624 to 762 s each on 16 vCPUs (AMD EPYC, Intel Xeon).", "single points with a core hole in r²SCAN, then LAK, then HSE06, in VASP, 4 runs (168 atoms): 3,300 to 3,958 s each on 16 vCPUs (AMD EPYC, Intel Xeon).", "LAK ground state, with core levels and field gradients, in VASP (168 atoms): 433 s on 16 vCPUs (Intel Xeon).", "HSE06 ground state, with core levels and field gradients, in VASP (168 atoms): 2,820 s on 16 vCPUs (Intel Xeon)."]}